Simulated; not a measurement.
{"subject": "Segregation of S to the coincidence interface of Ru(0001) with Ti(0001)", "series": ["Guests at the coincidence interface of Ru(0001) with Ti(0001), in which the guest changes", "S at the interfaces of Ru (hcp), in which the other material or the faces that meet changes"], "method": "Plane-wave PAW r²SCAN, at a cutoff of 450 eV, with no spin–orbit coupling, zero-point energy or entropy. The periodic cell has 148 sites and one guest for every 1.01 nm² of the interface, 10.8 Å from its images. Its size is fixed, and its second interface, whose atoms are held, is 12.8 Å away across the Ru. The learned potential PET-MAD proposed forms at the interface from 72 starts. r²SCAN relaxed 8 of those forms, mostly the likeliest to be lowest. The perfect crystal, in a cell of 96 sites, was searched likewise. The starts had the guest both on sites and in holes, and an atom that it replaces goes to the perfect crystal. A guest beside a vacancy wasn't tried, and a large one may lie lower there. Nor was it tried on the sites of the Ti or inside that, where it may lie lower. Relaxations ran to 0.015 eV/Å, looser than the program's default, on 4 k-points with a Gaussian smearing of 0.25 eV. Each energy is a single point on 25 k-points, at a smearing of 0.15 eV, with a search for lower electronic states, extrapolated to no smearing. In those the program solves a few k-points and interpolates to the rest, which isn't its default, and the search's trials take a coarser mesh. The other cells' meshes are about as dense. The other methods are such single points on r²SCAN's lowest structures, scaled to their own volume of Ru: PBEsol (360 eV, lengths × 0.9954) and RPBE (360 eV, lengths × 1.0116). Neighbours are an element's atoms up to 1.25 times as far as its nearest. A Bader charge is left out where the program warned that the basins are ill-defined. A segregation energy is a form's energy less that of the guest's lowest form in the perfect crystal, so a negative one means that the interface binds it. Whether the guest would dissolve or precipitate isn't tested.", "known_errors": "In our tests on 6 cases at interfaces, twice the area moved the lowest segregation energy by 0.04 eV on average (8% of the mean size, and at most 0.11 eV), and the change in the work of separation by 0.07 eV on average (8% of the mean size, and at most 0.18 eV). Harder searches on other potentials found a form over 0.05 eV lower, in the bulk or at the interface, in none of 20 random cases, and on the faces in 4 of 20. None of those tests had a compound wire or SiO2. ", "lab_check": "Too few measurements could be compared to pass or fail our segregation energies at interfaces. Against the only one, a loosely measured enthalpy at Al's interface with Al₂O₃, r²SCAN bound the guest too weakly, by 57% of the measured size.", "clean_interface": {"method": "r²SCAN", "surface_cells_of_wire_and_partner": [16, 13], "angle_between_their_shortest_lattice_vectors_deg": 13.9, "wire_strain_percent": 0, "partner_principal_strains_percent": [2.2, 2.2], "wire_thickness_A": 12.8, "partner_thickness_A": 9.0, "wire_atoms_in_a_full_layer": 16, "wire_atoms_added_at_the_interface": 0, "wires_outer_layers": [{"atoms": 16, "spacing_from_the_partners_first_layer_A": 2.14}], "pairs_across_the_interface": {"Ru-Ti": {"shortest_A": 2.32, "within_3.67_A": {"pairs_per_nm2": 53.3, "mean_A": 2.91}}}, "work_of_separation_J_m2": 5.01, "work_of_parting_one_layer_within_the_wire_J_m2": 4.37, "found_by": "learned potentials' searches over translations and the number of the wire's atoms, with the lowest forms relaxed in r²SCAN. The orientation and termination were chosen, and the interface was kept sharp."}, "in_the_perfect_crystal": [{"form": "in place of Ru", "r²SCAN": {"site_without_the_guest": {"neighbours": "12 Ru at a mean 2.67 Å", "Voronoi_volume_A3": 13.5}, "guest_off_that_site_A": 0.47, "guest_to_neighbours_A": {"Ru": [2.36, 2.37, 2.53, 2.53, 2.54, 2.54, 2.8, 2.81]}, "guest_Voronoi_volume_A3": 13.7, "largest_move_of_the_host_A": 0.06, "guest_Bader_charge_e": -0.56, "guest_Hirshfeld_moment_muB": 0.0}, "PBEsol": {"guest_Hirshfeld_moment_muB": 0.0}, "RPBE": {"guest_Hirshfeld_moment_muB": 0.0}}], "at_the_interface": [{"form": "interstitial, 0.7 Å from the plane, towards the Ti", "such_places_per_nm2": 2.96, "r²SCAN": {"nearest_site_of_the_clean_cell_A": 1.36, "guest_to_neighbours_A": {"Ti": [2.26, 2.27, 2.46, 2.51, 2.51], "Ru": [2.36, 2.44, 2.56]}, "guest_Voronoi_volume_A3": 12.0, "largest_move_of_the_host_A": 0.91, "guest_Hirshfeld_moment_muB": 0.0, "segregation_energy_eV": -2.9}, "PBEsol": {"guest_Hirshfeld_moment_muB": 0.0}, "RPBE": {"guest_Hirshfeld_moment_muB": 0.0}}, {"form": "interstitial, 0.8 Å from the plane, towards the Ti", "such_places_per_nm2": 2.96, "r²SCAN": {"nearest_site_of_the_clean_cell_A": 1.31, "guest_to_neighbours_A": {"Ti": [2.25, 2.27, 2.4, 2.41, 2.5], "Ru": [2.35, 2.4]}, "guest_Voronoi_volume_A3": 12.0, "largest_move_of_the_host_A": 0.94, "guest_Hirshfeld_moment_muB": 0.0, "segregation_energy_eV": -2.84}}, {"form": "interstitial, 0.6 Å from the plane, towards the Ti", "such_places_per_nm2": 0.99, "r²SCAN": {"nearest_site_of_the_clean_cell_A": 1.78, "guest_to_neighbours_A": {"Ti": [2.31, 2.31, 2.38, 2.47], "Ru": [2.34, 2.38, 2.47]}, "guest_Voronoi_volume_A3": 12.8, "largest_move_of_the_host_A": 0.6, "guest_Hirshfeld_moment_muB": 0.0, "segregation_energy_eV": -2.82}}, {"form": "interstitial, 0.9 Å from the plane, towards the Ti", "such_places_per_nm2": 2.96, "r²SCAN": {"nearest_site_of_the_clean_cell_A": 1.52, "guest_to_neighbours_A": {"Ti": [2.25, 2.26, 2.42, 2.44, 2.5], "Ru": [2.35, 2.55, 2.81]}, "guest_Voronoi_volume_A3": 12.2, "largest_move_of_the_host_A": 0.74, "guest_Hirshfeld_moment_muB": 0.0, "segregation_energy_eV": -2.77}}, {"form": "in place of Ru, 1.1 Å from the plane (the roomiest site)", "such_places_per_nm2": 2.96, "r²SCAN": {"site_without_the_guest": {"neighbours": "1 Ti at a mean 2.32 Å and 9 Ru at a mean 2.68 Å", "Voronoi_volume_A3": 14.0}, "guest_off_that_site_A": 0.51, "guest_to_neighbours_A": {"Ru": [2.27, 2.29, 2.3, 2.72, 2.75, 2.76, 2.82, 2.84], "Ti": [2.28]}, "guest_Voronoi_volume_A3": 12.5, "largest_move_of_the_host_A": 0.58, "guest_Hirshfeld_moment_muB": 0.0, "segregation_energy_eV": -2.29}}], "lowest_form": {"segregation_energy_eV": {"r²SCAN": -2.9, "PBEsol": -3.11, "RPBE": -2.66}, "agreement": "The methods agree on the sign. In r²SCAN, PBEsol and RPBE the interface binds the guest. They span 0.45 eV, or 14% of the largest."}, "cohesion": {"method": "The cell is parted between its two materials by 13 Å of vacuum, with a dipole correction, and relaxed. The change in the work of separation is the guest's energy on the faces less that in its lowest form at the interface (Rice and Wang's measure), so a positive one strengthens it and a negative one embrittles it. This is ideal brittle parting, with no plasticity, and it matters only as far as the guest gathers there. r²SCAN relaxed 5 of the potential's forms on the faces. The two materials stay joined at the cell's second interface.", "lab_check": "This sort missed its lab check, of the sign of a guest's effect on adhesion. With the guest in the lowest form that counted on either face, r²SCAN (in some cases r²SCAN+rVV10) had the right sign in 12 of 13 cases where it lowers a measured adhesion, and in 6 of 11 where it raises one (3 of 11 before we found values on oxides' faces unsound, and stopped counting them). With the guest kept on the wire's face those were 9 of 13 and 9 of 11. Most of the measurements are loose, and a bare face can be far more reactive than a real one.", "doubts": ["Some of these results are doubtful; see the notes after them."], "with_the_guest_on_the_face_of_the_wire": {"form": "added, 1.6 Å beyond the outermost plane of the face of Ru", "r²SCAN": {"guest_to_neighbours_A": {"Ru": [2.3, 2.3, 2.3]}, "largest_move_of_the_host_A": 0.13, "guest_Bader_charge_e": -0.51, "guest_Hirshfeld_moment_muB": 0.0, "change_in_work_function_eV": 0.03, "segregation_energy_eV": -4.84}, "PBEsol": {"guest_Hirshfeld_moment_muB": 0.0}, "RPBE": {"guest_Hirshfeld_moment_muB": 0.0}, "change_in_work_of_separation_eV_per_guest": {"r²SCAN": -1.94, "PBEsol": -1.5, "RPBE": -1.92}, "at_this_coverage": {"r²SCAN": {"J_m2": -0.31, "percent_of_the_clean_work": -6.1}}, "agreement": "The methods agree on the sign. In r²SCAN, PBEsol and RPBE it lowers the work of this parting, which isn't the easiest. They span 0.44 eV, or 23% of the largest."}, "with_the_guest_on_the_face_of_the_other_material": {"form": "added, 1.7 Å beyond the outermost plane of the face of Ti", "r²SCAN": {"guest_to_neighbours_A": {"Ti": [2.4, 2.4, 2.4]}, "largest_move_of_the_host_A": 0.08, "guest_Hirshfeld_moment_muB": 0.05, "change_in_work_function_eV": 0.26, "segregation_energy_eV": -5.68}, "PBEsol": {"guest_Hirshfeld_moment_muB": 0.03}, "RPBE": {"guest_Hirshfeld_moment_muB": 0.05}, "change_in_work_of_separation_eV_per_guest": {"r²SCAN": -2.79, "PBEsol": -2.2, "RPBE": -2.81}, "at_this_coverage": {"r²SCAN": {"J_m2": -0.44, "percent_of_the_clean_work": -8.8}}, "agreement": "The methods agree on the sign. In r²SCAN, PBEsol and RPBE it lowers the work of separation of the interface. They span 0.61 eV, or 22% of the largest."}, "notes_on_the_results": {"doubts": ["In r²SCAN, PBEsol and RPBE, on the faces, the cell without the guest is magnetic, and the guest can change its moments.", "The clean Ru parts more easily within itself, so this isn't where the joint would break, and its own atoms may also gain by staying on the other face."]}}, "structure": {"about": "The lowest form at the interface, relaxed in r²SCAN, in Å, from the guest outwards. The interface is normal to z.", "cell": [[10.817, 0.0, 0.0], [-5.408, 9.368, 0.0], [-5.408, 3.123, 21.861]], "atoms": "S 0.00 0.00 0.00; Ti 0.91 2.02 0.44; Ti -0.43 -2.19 0.44; Ru 0.12 -1.38 -1.92; Ru -1.23 1.04 -1.84; Ti -2.36 0.61 0.32; Ti -0.48 0.07 2.46; Ti 2.40 -0.64 0.38; Ru 1.47 0.98 -1.86; Ru -2.58 -1.32 -1.81; Ru 2.84 -1.46 -1.82; Ti 2.39 0.88 2.69; Ti 1.49 -2.14 2.66; Ru 0.12 3.36 -1.81; Ti -1.33 3.57 0.36; Ti -3.27 -2.17 0.35; Ru 0.09 0.22 -4.00; Ti 0.26 3.13 2.78; Ti 3.67 2.06 0.35; Ru -1.37 -3.65 -1.76; Ti -1.60 -2.91 2.73; Ti 2.10 -3.74 0.37; Ru 1.32 -3.70 -1.83; Ti -2.56 2.28 2.66; Ti -3.47 -0.56 2.65; Ru -3.98 0.99 -1.80; Ru 4.14 0.91 -1.80; Ru -2.67 3.34 -1.75; Ru 2.74 3.31 -1.73; Ru -1.27 -2.13 -3.97; Ru 1.45 -2.15 -3.97; Ru -2.61 0.23 -3.95; Ru 2.80 0.18 -3.96; Ru -1.28 2.57 -3.95; Ti 1.74 4.54 0.39; Ru 1.44 2.54 -3.94; Ti -4.16 2.73 0.40; Ti 0.61 1.21 4.89; Ti -0.25 -1.58 4.88; Ti 4.33 -1.29 2.63; Ti -5.25 -0.05 0.35; Ti -2.21 0.55 4.93; Ti 4.74 -2.83 0.32; Ti 2.70 -0.85 4.92; Ru 4.10 -3.76 -1.80; Ru 5.53 -1.39 -1.80; Ru 0.05 -4.49 -3.96; Ti 3.55 -4.22 2.69; Ru 4.16 -2.15 -3.98; Ru -3.98 2.56 -3.94; Ru 4.12 2.53 -3.93; Ru 0.09 -1.35 -6.09; Ti -1.44 3.47 4.99; Ru -1.27 1.01 -6.07; Ru 1.44 1.00 -6.07; Ti -3.16 -2.31 4.98; Ti -5.54 1.62 2.65; Ti 1.89 -3.78 4.95; Ru -5.38 3.29 -1.80; Ru 2.77 -4.48 -3.97; Ti 1.50 4.23 4.98; Ru -2.62 -1.34 -6.07; Ru 5.49 0.20 -3.94; Ru 2.80 -1.35 -6.08; Ru 0.09 3.33 -6.07; Ti -4.73 4.47 2.64; Ti -4.33 2.73 4.96; Ti -5.21 -0.15 4.94; Ru -1.28 -3.70 -6.06; Ru 1.43 -3.70 -6.08; Ti -0.64 -0.04 7.26; Ru -3.97 1.00 -6.06; Ru -2.62 3.33 -6.06; Ru 4.14 0.99 -6.06; Ru 2.79 3.33 -6.06; Ti 4.73 -2.99 4.94; Ti 1.45 -2.10 7.18; Ti 2.38 0.83 7.24; Ti 6.38 -3.37 2.71; Ti -6.19 4.60 0.30; Ti 0.24 2.77 7.24; Ti -1.56 -2.77 7.24; Ru 6.80 -3.69 -1.83; Ti -2.70 2.15 7.25; Ru 5.48 -4.48 -3.96; Ti -3.61 -0.64 7.25; Ru 6.87 -2.12 -3.96; Ru 4.14 -3.70 -6.07; Ru 0.09 0.21 -8.23; Ru 5.50 -1.35 -6.07; Ti 4.28 -1.33 7.26; Ru -1.26 -2.14 -8.22; Ru 1.44 -2.13 -8.22; Ru -2.62 0.21 -8.20; Ru 2.78 0.22 -8.22; Ru -1.26 2.56 -8.22; Ru -5.33 3.33 -6.06; Ru 1.44 2.56 -8.22; Ti -7.67 3.65 2.69; Ti -1.89 4.99 7.24; Ti -7.28 2.03 4.98; Ti -4.55 -3.49 7.24; Ti -5.57 1.54 7.25; Ru 0.09 -4.46 -8.22; Ti -6.37 4.87 4.94; Ru 4.14 -2.12 -8.23; Ru -3.96 2.57 -8.20; Ru 0.12 -1.34 9.37; Ru -1.27 1.09 9.35; Ru 1.37 1.01 9.38; Ru 4.14 2.57 -8.21; Ti -4.71 4.42 7.26; Ru 2.80 -4.45 -8.22; Ru -2.54 -1.33 9.36; Ru 2.77 -1.33 9.37; Ru 6.85 -3.69 -6.07; Ru 5.49 0.23 -8.20; Ru 0.07 3.46 9.45; Ru 8.19 -4.49 -3.94; Ru -3.96 1.02 9.40; Ru -2.64 3.42 9.36; Ru 0.08 -1.35 -10.34; Ru -1.27 0.99 -10.31; Ru 1.42 1.01 -10.34; Ru -2.62 -1.36 -10.30; Ru 2.79 -1.32 -10.34; Ru -5.24 -1.35 9.35; Ru 5.50 -4.46 -8.22; Ru 6.84 -2.13 -8.21; Ru -1.25 -3.69 -10.34; Ru -3.97 1.01 -10.29; Ru 1.46 -3.68 -10.34; Ru -1.23 5.77 9.38; Ti -7.58 3.78 7.24; Ru 4.13 1.02 -10.30; Ru -5.37 3.31 9.35; Ru -6.70 0.96 9.36; Ru -3.96 5.73 9.37; Ru 4.16 -3.65 -10.34; Ru 5.49 -1.32 -10.31; Ru 0.11 -6.01 -10.31; Ru 2.82 -6.01 -10.30; Ru 8.20 -4.46 -8.22; Ru -6.62 5.64 9.38; Ru -8.09 3.28 9.45; Ru 6.85 -3.67 -10.33; Ru 5.50 -6.02 -10.33; Ru -9.27 5.68 9.45; Ru 8.21 -6.02 -10.33"}, "run_times": ["relaxations with the learned potential PET-MAD, which propose the guest's sites, 3 runs (96 to 148 atoms): 98 to 400 s each on 16 vCPUs (AMD EPYC, Intel Xeon).", "r²SCAN relaxation, 20 runs (96 to 149 atoms): 79 to 1,350 s each on 8 vCPUs (AMD EPYC, AMD EPYC 9755, Intel Xeon, Intel Xeon 6975P-C).", "r²SCAN single point, with a search for lower electronic states, in the DFT code, 2 runs (96 atoms): 659 to 876 s each on 8 vCPUs (AMD EPYC).", "PBEsol stresses of the perfect crystal, for its lattice, in the DFT code (2 atoms): 13 s on 16 vCPUs (AMD EPYC).", "PBEsol single point, with a search for lower electronic states, in the DFT code, 2 runs (96 atoms): 295 to 444 s each on 8 vCPUs (AMD EPYC).", "RPBE stresses of the perfect crystal, for its lattice, in the DFT code (2 atoms): 13 s on 16 vCPUs (AMD EPYC).", "RPBE single point, with a search for lower electronic states, in the DFT code, 2 runs (96 atoms): 255 to 619 s each on 8 vCPUs (AMD EPYC).", "r²SCAN single point, with a search for lower electronic states, in the DFT code (148 atoms): 1,626 s on 16 vCPUs (Intel Xeon).", "r²SCAN single point, with a search for lower electronic states, in the DFT code, 9 runs (148 to 149 atoms): 48 to 113 s each on one H100.", "PBEsol single point, with a search for lower electronic states, in the DFT code, 4 runs (149 atoms): 32 to 48 s each on one H100.", "PBEsol single point, with a search for lower electronic states, in the DFT code (148 atoms): 884 s on 16 vCPUs (Intel Xeon).", "RPBE single point, with a search for lower electronic states, in the DFT code, 4 runs (149 atoms): 28 to 48 s each on one H100.", "RPBE single point, with a search for lower electronic states, in the DFT code (148 atoms): 2,495 s on 16 vCPUs (Intel Xeon).", "r²SCAN relaxation (148 atoms): 23 s on one H200.", "r²SCAN relaxation, 6 runs (148 to 149 atoms): 27 to 85 s each on one H100.", "r²SCAN single point, with a search for lower electronic states, in the DFT code (148 atoms): 45 s on one H200.", "PBEsol single point, with a search for lower electronic states, in the DFT code (148 atoms): 1,338 s on 32 vCPUs (Intel Xeon).", "RPBE single point, with a search for lower electronic states, in the DFT code (148 atoms): 886 s on 32 vCPUs (Intel Xeon)."]}